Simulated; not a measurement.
{"formula": "Mg6InSn2", "space_group": "Immm", "property": "relaxed structure and formation energy", "method": {"name": "r²SCAN", "program": "dft", "known_error": "On alloys and other crystals with few anions or none in our tests, it missed measured formation enthalpies by 0.05 eV per atom and volumes by 1.5% on average. Its competing phases and elements may have used any of our builds. Put on one zero, their energies agreed within 0.13 meV per atom in nine of ten, but about one magnetic run in fifty ended in another state."}, "notes": ["A learned potential took the relaxation's first steps, and DFT finished it. No distortion of lower symmetry was looked for, except any that an order of spins or orbitals brings, so the crystal may be unstable against one.", "The values with spin–orbit coupling rest on a further run, with no atom moved. All the others leave it out.", "The hull is built from a list of measured and predicted phases of these elements, in the same method. Most of those were relaxed by a learned potential and then loosely by DFT, which in a few left the potential's cell as it was.", "The states at the Fermi level are averaged over about 0.1 eV.", "A label such as Mg1 counts that element's sites, in the structure's order.", "The formation energy is relative to hcp Mg, tetragonal In and grey Sn.", "Our list of phases has no other structure of this formula, so none was compared.", "r²SCAN puts grey tin, the reference for Sn, about 0.1 eV per atom too far below white tin, the metal (against the real difference in Mehl et al., arXiv:2010.07168). So a metal's formation energy can be about 0.1 eV too high for each Sn atom, as our fit to measured intermetallics also finds, with a wide scatter. That changes its energy above the hull only where elemental Sn is a competing phase."], "values": {"formation_energy_eV_per_atom": -0.086, "energy_above_hull_meV_per_atom": 131, "cohesive_energy_eV_per_atom": 2.22, "band_gap_eV": 0.0, "states_at_fermi_level_per_eV_per_atom": 0.43, "unenhanced_sommerfeld_coefficient_mJ_per_K2_per_mol_of_atoms": 1.0, "density_g_per_cm3": 4.01, "volume_Å3_per_atom": 22.9, "magnetic_order": "none", "formation_energy_with_spin_orbit_eV_per_atom": -0.086, "band_gap_with_spin_orbit_eV": 0.0, "states_at_fermi_level_with_spin_orbit_per_eV_per_atom": 0.43, "dimensions_of_bonding": 3, "is_polar": false, "nearest_neighbours_Å": {"Mg–Mg": 3.13, "Mg–In": 3.15, "Mg–Sn": 3.15}, "neighbours": {"Mg1": "4 Sn at 3.15 Å, 7 Mg (1 at 3.16, 4 at 3.18 and 2 at 3.29 Å) and 1 In at 3.19 Å", "Mg2": "7 Mg at 3.13 to 3.29 Å, 2 In at 3.15 Å and 3 Sn (2 at 3.16 and 1 at 3.20 Å) [cuboctahedron]", "In": "10 Mg (8 at 3.15 and 2 at 3.19 Å) and 2 In at 3.29 Å [cuboctahedron]", "Sn": "10 Mg (4 at 3.15, 4 at 3.16 and 2 at 3.20 Å) and 2 Sn at 3.29 Å [cuboctahedron]"}, "lowest_mixture_of_other_formulas": [{"formula": "Mg2Sn", "space_group": "Fm-3m", "share_of_atoms": 0.667, "formation_energy_eV_per_atom": -0.26, "structure_is_from": "the Materials Project"}, {"formula": "Mg2In", "space_group": "P-62m", "share_of_atoms": 0.333, "formation_energy_eV_per_atom": -0.13, "structure_is_from": "the Materials Project"}], "energy_above_that_mixture_meV_per_atom": 131}, "structure": {"cell": {"a": 3.295, "b": 9.541, "c": 13.113}, "sites": [["Mg", "4g", 0, 0.3345, 0], ["Mg", "8l", 0, 0.3359, 0.3335], ["In", "2a", 0, 0, 0], ["Sn", "4i", 0, 0, 0.3344]], "relaxed_in": "r²SCAN", "before_relaxation": {"source": "a calculated one from the Alexandria database", "space_group": "Immm", "cell": {"a": 3.339, "b": 9.557, "c": 13.184}, "sites": [["Mg", "4g", 0, 0.3344, 0], ["Mg", "8l", 0, 0.3353, 0.3334], ["In", "2a", 0, 0, 0], ["Sn", "4i", 0, 0, 0.3334]]}}, "notes_on_the_results": {"notes": ["No moments survive from a start with parallel spins."]}, "run_times": {"relaxation_and_ground_state": ["The learned potential PET-MAD, first guess at the structure, which DFT may not use (9 atoms): 11 s on 4 vCPUs (Intel Xeon).", "r²SCAN single point, 4 runs (9 atoms): from 11 s (192 k-points, light settings) to 20 s (192 k-points, spin-polarised, light settings) on 4 vCPUs (AMD EPYC), summing to 63 s.", "r²SCAN relaxation, 2 runs (9 atoms): 9 s (192 k-points, 5 steps) and 15 s (432 k-points, 6 steps) on 16 vCPUs (AMD EPYC).", "r²SCAN single point with band energies (9 atoms, 216 k-points, bands at 204 k-points): 12 s on 16 vCPUs (AMD EPYC).", "r²SCAN single point with density of states (9 atoms, 81 k-points, 648-point k-mesh for the density of states): 21 s on 4 vCPUs (AMD EPYC).", "r²SCAN+SOC single point with density of states (9 atoms, 81 k-points, 648-point k-mesh for the density of states): 19 s on 16 vCPUs (AMD EPYC).", "Together these used 21 vCPU-minutes."]}}